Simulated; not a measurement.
{"formula": "LaMn2Si2B", "space_group": "P4/mmm", "property": "surface energy and work function", "of": {"face": "(1 0 1)", "termination": "half a plane of MnB, with Si at 0.75 Å beneath it as cut"}, "method": {"name": "r²SCAN on a slab", "program": "dft", "known_error": "In our r²SCAN tests on four faces of Fe and Ni, work functions were 0.25 to 1.0 eV too low, and Fe's mean surface energy matched measurement; other magnets' are untested."}, "notes": ["The slab was started in the crystal's magnetic order, and no other was tried at the face.", "The surface stress is rough: in our test on one face of a metal, it went from 0.8 to 1.9 N/m with the mesh and the thickness.", "The moments are sizes, for each element's outermost atoms, however deep those lie. Each is within a sphere whose radius is about 0.4 of its atom's shortest bond, so a change in that bond at the face changes the value by that alone.", "The cut leaves half of one plane on each side, and a face that ends in a whole plane can have very different values.", "The cut breaks 14.1 La–Mn (3.45 Å), 14.1 La–Si (3.18 Å), 7.0 Mn–Mn (2.92 Å), 7.0 Mn–Si (2.55 Å), 3.5 La–B (2.76 Å), 3.5 Mn–B (2.06 Å) and 3.5 Si–Si (2.52 Å) bonds per nm², for the two new faces together.", "The slab is bare and stoichiometric. A learned potential (PET-OMat) chose its cut and starting positions, from which r²SCAN relaxed it. A reconstruction may have been missed, and no other thickness was tried.", "The remaining notes are on the crystal's structure and ground state.", "r²SCAN can give a metal moments that are too large, or that the real one lacks, and can choose the wrong order."], "caution": "The crystal's structure or ground state is in some doubt; see the notes after the results.", "structure": {"cell": {"a": 4.126, "c": 5.529}, "sites": [["La", "1a", 0, 0, 0], ["Mn", "2e", 0, 0.5, 0.5], ["Si", "2h", 0.5, 0.5, 0.2282], ["B", "1b", 0, 0, 0.5]], "relaxed_in": "r²SCAN", "starting_structure": "a calculated one, made by putting other elements into a structure from the Materials Project or the Crystallography Open Database and relaxing it with the learned potential PET-OMat", "slab": {"atoms": 48, "thickness_A": 13.2, "surface_cell": {"a": 4.13, "b": 13.8, "gamma": 90.0}}}, "values": {"surface_energy_J_per_m2": 1.57, "work_function_eV": 4.24, "tensile_surface_stress_averaged_over_directions_N_per_m": 1.1, "outer_atoms_move_out_from_slab_middle_A": {"Mn": -0.08, "B": 0.01}, "moment_within_spheres_of_topmost_atoms_μB": {"Mn": 3.07}, "their_moment_within_spheres_in_the_crystal_μB": {"Mn": 2.7}}, "ground_state": {"method": "r²SCAN", "program": "dft", "energy_above_hull_meV_per_atom": 111, "magnetic_order": "ferromagnetic", "kind_of_order_is_decided_in_this_method": false}, "notes_on_the_results": {"notes": ["Another cut of this face gives 1.58 J/m², as the mean of its two sides.", "The remaining notes are on the crystal's structure and ground state.", "The magnetic order is undecided, since the lowest states are too close to rank with confidence."]}, "run_times": {"this_property": ["The learned potential PET-OMat, first guess at the structure, which DFT may not use (6 atoms): 8 s on 4 vCPUs (Intel Xeon).", "The learned potential PET-OMat, screening and relaxations of candidate slabs, 3 runs (at most 96 atoms): from 38 s (1 face) to 2.0 min (12 faces) on 16 vCPUs, summing to 3.7 min.", "r²SCAN relaxation in a fixed cell, 6 runs (spin-polarised, cell with vacuum): from 17 s (12 atoms, 81 k-points, 6 steps) to 2.8 min (48 atoms, 27 k-points, 5 steps) on 16 vCPUs, summing to 6.7 min.", "r²SCAN single point, 12 runs (spin-polarised): from 17 s (6 atoms, 2,240 k-points) to 90 s (48 atoms, 56 k-points, cell with vacuum) on 16 vCPUs, summing to 7.7 min.", "Together these used 4.8 vCPU-hours.", "These runs were for 6 cuts of its faces together."]}}